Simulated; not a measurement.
{"formula": "MgSiP2", "space_group": "I-42d", "property": "point defect", "of": {"defect": "P vacancy"}, "method": {"name": "r²SCAN supercell at one k-point, searched from several starting structures in PBEsol, corrected for its size, and set against HSE06's band edges", "program": "VASP 6.6.1, with our DFT code for the band edges and the permittivity, and pydefect 0.10.1 for the correction", "known_error": "Seven anion vacancies' levels were 0.6 eV from measured ones on average; formation energies were 0.5 eV off for Schottky and Frenkel pairs, nearly all in halides, and a like calculation of neutral oxygen vacancies was 0.8 eV off."}, "notes": ["Charges from +3 to −3 were calculated, in a supercell of 48 atoms whose images lie 10.4 Å apart. There, at one mean-value k-point, away from Γ, VASP relaxed 20 defect structures with PBEsol, and then, with r²SCAN, the best at each charge that the defect held. A relaxation stops, often at its first step in the second functional, once it is predicted to gain under 4 meV more in the first or 8 meV in the second, and that gain is counted. One that runs out of steps may have up to 50 meV left. The size correction (after Kumagai and Oba) uses a static permittivity of 10.0 to 10.4 by axis.", "The remaining notes are on the crystal's structure and ground state.", "The gap in r²SCAN is typically 20 to 30% too narrow, by our tests."], "caution": "Some of these results are doubtful; see the notes after them.", "values": {"host_band_gap_eV": 2.0, "stable_charges": [3, 2, 1, 0, -1], "transition_levels": [{"charges": "+3/+2", "above_valence_band_eV": 0.3, "below_conduction_band_eV": 1.7}, {"charges": "+2/+1", "above_valence_band_eV": 0.33, "below_conduction_band_eV": 1.67}, {"charges": "+1/0", "above_valence_band_eV": 1.13, "below_conduction_band_eV": 0.87}, {"charges": "0/-1", "above_valence_band_eV": 1.55, "below_conduction_band_eV": 0.45}], "formation_energy_with_fermi_level_at_valence_band_top_eV": {"+3": 0.99, "+2": 1.28, "+1": 1.62, "0": 2.75, "-1": 4.3, "-2": 7.13}, "formation_energy_with_fermi_level_in_mid_gap_eV": 2.62, "growth_for_these_energies": {"favours_the_defect": "most", "chemical_potentials_from_elements_at_0_K_eV": {"P": -0.55}, "in_equilibrium_with": ["elemental Si", "solid Mg₃P₂ from the Materials Project"]}, "opposite_growth": {"chemical_potentials_from_elements_at_0_K_eV": {"P": -0.08}, "in_equilibrium_with": ["solid MgP₄ from the Materials Project", "solid SiP from the Materials Project"], "adds_to_formation_energy_eV": 0.47}, "unpaired_electrons": {"+3": 0, "+2": 1, "+1": 0, "0": 1, "-1": 0}, "capture_of_a_carrier": {"charge_before": 0, "captures": "hole", "zero_phonon_line_eV": 1.13, "relaxation_energy_eV": 0.29, "mean_phonon_energy_meV": 31, "huang_rhys_factor": 9.5, "classical_barrier_to_nonradiative_capture_eV": 0.59, "emission_peak_if_radiative_eV": 0.83, "emission_width_at_300_K_eV": 0.31}}, "structure": {"cell": {"a": 5.722, "c": 10.192}, "sites": [["Mg", "4a", 0, 0, 0], ["Si", "4b", 0, 0, 0.5], ["P", "8d", 0.2927, 0.25, 0.125]], "relaxed_in": "r²SCAN", "starting_structure": "a calculated one from the Open Quantum Materials Database"}, "ground_state": {"method": "r²SCAN", "program": "our DFT code", "energy_above_hull_meV_per_atom": 0, "magnetic_order": "none"}, "notes_on_the_results": {"notes": ["Aligned by the mean electrostatic potential, HSE06's valence-band top lies 0.31 eV below r²SCAN's, and its conduction-band bottom 0.06 eV above r²SCAN's, whose gap is 1.62 eV with the supercell's settings. Unless it is said below, a deep level stays put while those edges move, so its depth changes by that edge's shift.", "At a charge of +3, its 2 nearest Si (at first 2.25 Å away) move about 0.6 Å outwards, and its 2 nearest Mg (at first 2.54 Å away) move about 0.35 Å outwards. At a charge of +2, with one unpaired electron and 42% of the atoms' spin on one Si, its 2 nearest Si (at first 2.25 Å away) move by 0.1 to 0.5 Å outwards, and its 2 nearest Mg (at first 2.54 Å away) move about 0.2 Å outwards. At a charge of +1, its 2 nearest Si (at first 2.25 Å away) move about 0.05 Å inwards, and its 2 nearest Mg (at first 2.54 Å away) move by under 0.05 Å on average. At a charge of 0, with one unpaired electron and 52% of the atoms' spin on two Si, its 2 nearest Si (at first 2.25 Å away) move about 0.05 Å inwards, and its 2 nearest Mg (at first 2.54 Å away) move about 0.25 Å inwards. At a charge of −1, its 2 nearest Si (at first 2.25 Å away) move about 0.1 Å inwards, and its 2 nearest Mg (at first 2.54 Å away) move about 0.45 Å inwards.", "At a charge of 0 the defect can capture a hole from the valence-band top, which frees 1.13 eV. The atoms then move, by 3.4 amu^½ Å in mass-weighted distance, and give 0.29 eV to phonons, so the emission peaks at 0.83 eV. Of that relaxation, 0.05 eV is the correction for the cell's size, mostly for the ions' polarisation beyond it. The motion and its forces are only those within the cell. By the forces that set off that motion, the phonons' mean energy is 31 meV, and so the Huang–Rhys factor is 9.5. That makes the band 0.22 eV wide at half its height in the cold, and 0.31 eV at 300 K. The two states' parabolas cross 0.59 eV up, which is the classical barrier to capture without light. Any error in HSE06's gap passes into these energies. Stiff modes rule the phonons' mean energy, so the Huang–Rhys factor is a lower bound. In our tests in GaN, this method's emission peaks were 0.15 to 0.9 eV too low.", "That near the valence-band top, and at so high a charge, (+3/+2) may not lie in the gap at all, given the error of the correction for the cell's size.", "With the Fermi level at the valence-band top, the formation energy is 10.29 eV at a charge of −3. By these runs that charge is never stable, and in a larger cell the defect may not keep it.", "At a charge of −2, where it isn't stable, the last carriers may be the band's own, which only so small a cell holds near the defect. The level (+3/+2) lies inside r²SCAN's own valence band, and would leave the gap if it moved with that edge to HSE06's. The charge +2 is stable by only 0.02 eV, which is within this method's error, so it may not be stable at all."]}, "run_times": {"this_property": ["Our DFT code, r²SCAN single point (8 atoms, 75 k-points): 5 s on 4 vCPUs (AMD EPYC).", "Our DFT code, HSE06 single point with band energies (8 atoms, 75 k-points, bands at 4 k-points): 31 s on 16 vCPUs (AMD EPYC).", "Our DFT code, r²SCAN single point with band energies (8 atoms, 5×5×5 k-mesh, bands at 4 k-points): 7 s on 4 vCPUs (AMD EPYC).", "Our DFT code, r²SCAN DFPT Γ-point phonons, permittivity and Born charges with their ground state (8 atoms, 5×5×5 k-mesh, 5×5×5 k-mesh for the density and further k-points of its own for the field's response): 1.8 min on 4 vCPUs (Intel Xeon).", "pydefect, finite-size charge corrections, 25 runs: 2 to 3 s each on 4 vCPUs (Intel Xeon), summing to 52 s.", "Its runs, timed or not, include those on the perfect crystal, and any on an element, but not those behind its hull of competing phases."]}}